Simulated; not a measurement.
{"reaction": "GaCl2(OH) → GaCl(OH) + Cl", "what": "Loss of Cl from dichloro(hydroxo)gallium as a radical, in the gas", "ligands": {"OH": "hydroxo"}, "about": "Each species is calculated as one uncharged molecule in vacuum, in its lowest form found, whatever its form in a real solid, liquid or vapour. Molecules are chosen to fill series, and some have never been made.", "series": ["Loss of Cl from MCl2(OH) as a radical, in the gas", "Loss of X from Ga(OH)X2 as a radical, in the gas", "Loss of Cl from GaCl2Z as a radical, in the gas", "Loss of Cl from GaClₙ(OH)₃₋ₙ as a radical, in the gas"], "method": {"program": "The DFT code, in Gaussian basis sets, with all electrons and scalar relativity (X2C).", "structures": "Shapes, conformers and spins were searched with the learned potential OrbMol-v2. The lowest few of each spin were then relaxed in PBE0-D3(BJ), which also gave the harmonic vibrations. That used x2c-TZVPPall on C and H, and the energies' basis on other atoms.", "energies": "Single points on those structures, each with a search for lower electronic states, in x2c-TZVPPall (quadruple zeta from K on) with added diffuse functions, and with no counterpoise correction. Open shells are unrestricted, and so is a singlet where that lowers it. Each species has the spin that is lowest in ωB97M-V, which is the main method. ωB97M(2) is a double hybrid.", "CCSD(T)": "On restricted Hartree–Fock orbitals, in x2c-TZVPPall, plus MP2's change on going to x2c-QZVPPall with added diffuse functions. Hf to Hg instead have cc-pwCVTZ-PP and cc-pwCVQZ-PP, with core potentials. The valence is correlated, with any shells just under it, and the rest is frozen. It isn't extrapolated to a complete basis.", "thermal_terms": "An ideal gas at 1 bar, of rigid rotors with PBE0-D3(BJ)'s unscaled harmonic vibrations. The entropy of modes under about 100 cm⁻¹ is damped by Grimme's formula. Only one conformer counts, so entropies and free energies of floppy molecules are rough. All the methods share these terms, and the spin–orbit shift.", "charges_and_bond_orders": "Intrinsic charges and spin populations come from the DFT code's own form of intrinsic atomic orbitals, and bond orders are Wiberg–Mayer indices in similar orbitals.", "spin_orbit_coupling": "Only degenerate radicals' first-order lowering is counted, from their PBE0 orbitals, or for a free atom from the DFT code's built-in PBE atom."}, "check_against_measurements": "This reaction counts as unchecked, as the check had too few cases like it. On 36 measured main-group bond enthalpies (nearly all to H, halogens or alkyls, and none of them to Ga or In), ωB97M-V is off by a mean of 10 kJ/mol (3.1%), and passes the marks that were set beforehand.", "check_of_the_search": "Of 139 random reactions that were searched again, with 2.5 times the effort and other random starts, 0 of 263 species and 2 of 32 saddles came out over 4 kJ/mol lower. The largest fall in a barrier was 41 kJ/mol (13%). The reaction enthalpies moved by a mean of 0.1 kJ/mol (0.04%). That leaves out 1 whose repeat hadn't ended.", "products_less_reactants": {"enthalpy_at_298_K_kJ_per_mol": {"ωB97M-V": 407.2, "PBE0-D3(BJ)": 402.6, "r²SCAN-D4": 402.5, "ωB97M(2)": 409.7, "CCSD(T)": 410.2}, "agreement": "The 5 values agree on its sign. They span 8 kJ/mol, or 2% of ωB97M-V's.", "its_parts_kJ_per_mol": {"ωB97M-V electronic energy": 414.2, "spin–orbit shift": -3.7, "PBE0-D3(BJ) zero-point energy": -5.9, "heating to 298 K": 2.5}, "PBE0-D3(BJ)_entropy_at_298_K_J_per_mol_K": 134, "ωB97M-V_Gibbs_energy_at_1_bar_kJ_per_mol": {"298 K": 367, "500 K": 340, "700 K": 313}, "D3(BJ)_dispersion's_part_of_PBE0's_value_kJ_per_mol": 4.2}, "the_broken_bond_in_PBE0-D3(BJ)": {"ligand": "Cl", "distances_Å": {"Ga–Cl": 2.114}, "bond_order": 0.97, "relaxed_force_constant_N_per_m": 257, "ligand's_intrinsic_charge_e": -0.31, "ligand's_Bader_charge_e": -0.57, "electronic_energy_to_part_the_unrelaxed_fragments_kJ_per_mol": 412, "their_relaxation_afterwards_kJ_per_mol": {"the rest": -4, "the ligand": 0}}, "ceilings_on_the_rate": {"method": "A rough ceiling, as no path was searched: the equilibrium constant, times the rate at which the two products would rejoin if every collision of hard spheres 5 Å across did so, and at most kT/h. A barrier to rejoining, a change of spin or the need to line up makes the real rate lower, perhaps by powers of ten. It's the forward rate alone, in the high-pressure limit, so a small molecule at a reactor's pressure can be far slower, and a surface far faster. The rates aren't checked against measurements, and an error of 10 kJ/mol changes one 8-fold at 300 °C. The methods share their entropies, whose error can be tenfold too, and isn't in the spread.", "200 °C": {"log10_of_the_rate_per_s": {"ωB97M-V": -28.1, "PBE0-D3(BJ)": -27.6, "r²SCAN-D4": -27.6, "ωB97M(2)": -28.3, "CCSD(T)": -28.4}, "spread_across_methods_in_powers_of_ten": 0.8, "in_ωB97M-V": {"set_by": "the products' parting", "ΔH_kJ_per_mol": 407, "log10_of_the_prefactor_of_exp(−ΔH/RT)_per_s": 16.9}}, "300 °C": {"log10_of_the_rate_per_s": {"ωB97M-V": -20.3, "PBE0-D3(BJ)": -19.8, "r²SCAN-D4": -19.8, "ωB97M(2)": -20.5, "CCSD(T)": -20.5}, "spread_across_methods_in_powers_of_ten": 0.7, "in_ωB97M-V": {"set_by": "the products' parting", "ΔH_kJ_per_mol": 407, "log10_of_the_prefactor_of_exp(−ΔH/RT)_per_s": 16.9}}, "400 °C": {"log10_of_the_rate_per_s": {"ωB97M-V": -14.8, "PBE0-D3(BJ)": -14.4, "r²SCAN-D4": -14.4, "ωB97M(2)": -15.0, "CCSD(T)": -15.0}, "spread_across_methods_in_powers_of_ten": 0.6, "in_ωB97M-V": {"set_by": "the products' parting", "ΔH_kJ_per_mol": 407, "log10_of_the_prefactor_of_exp(−ΔH/RT)_per_s": 16.8}}}, "species": [{"species": "GaCl2(OH)", "name": "dichloro(hydroxo)gallium", "formula": "HCl2GaO", "spin": "singlet", "starts_relaxed": {"by the learned potential": 24, "by DFT, until clearly higher": 3}, "in_PBE0-D3(BJ)": {"bonds_to_the_centre": [{"ligand": "Cl", "count": 1, "distances_Å": {"Ga–Cl": 2.1}, "bond_order": 1.01, "relaxed_force_constant_N_per_m": 273, "ligand's_intrinsic_charge_e": -0.29}, {"ligand": "Cl", "count": 1, "distances_Å": {"Ga–Cl": 2.114}, "bond_order": 0.97, "relaxed_force_constant_N_per_m": 257, "ligand's_intrinsic_charge_e": -0.31}, {"ligand": "OH", "count": 1, "distances_Å": {"Ga–O": 1.756}, "bond_order": 0.89, "relaxed_force_constant_N_per_m": 410, "ligand's_intrinsic_charge_e": -0.41}], "angles_degrees": {"Cl–Ga–Cl": [121], "Cl–Ga–O": [119, 121]}, "centre's_charge_e": {"intrinsic": 1.0, "Bader": 1.71}, "dipole_moment_D": 1.38, "highest_filled_level_eV": -9.44, "orbital_gap_eV": 7.65, "zero_point_energy_kJ_per_mol": 43.0, "entropy_at_298_K_J_per_mol_K": 334, "strongest_harmonic_infrared_bands_[cm⁻¹,km/mol]": [[364, 91], [462, 90], [730, 103], [881, 95], [3898, 87]], "atoms_Å": "Ga 0.000 0.000 0.000; Cl -0.333 0.866 -1.884; Cl 1.883 -0.824 0.493; O -1.319 -0.025 1.158; H -1.081 -0.439 1.990"}}, {"species": "GaCl(OH)", "name": "chloro(hydroxo)gallium", "formula": "HClGaO", "spin": "doublet", "⟨S²⟩_in_ωB97M-V": 0.754, "starts_relaxed": {"by the learned potential": 24, "by DFT, until clearly higher": 4}, "in_PBE0-D3(BJ)": {"bonds_to_the_centre": [{"ligand": "Cl", "count": 1, "distances_Å": {"Ga–Cl": 2.155}, "bond_order": 1.04, "relaxed_force_constant_N_per_m": 209, "ligand's_intrinsic_charge_e": -0.31}, {"ligand": "OH", "count": 1, "distances_Å": {"Ga–O": 1.788}, "bond_order": 0.95, "relaxed_force_constant_N_per_m": 330, "ligand's_intrinsic_charge_e": -0.4}], "angles_degrees": {"Cl–Ga–O": [116]}, "centre's_charge_e": {"intrinsic": 0.71, "Bader": 1.16}, "centre's_intrinsic_spin_population": 0.69, "dipole_moment_D": 2.96, "highest_filled_level_eV": -6.83, "orbital_gap_eV": 3.1, "zero_point_energy_kJ_per_mol": 37.1, "entropy_at_298_K_J_per_mol_K": 303, "strongest_harmonic_infrared_bands_[cm⁻¹,km/mol]": [[309, 82], [386, 56], [654, 94], [811, 82], [3895, 95]], "atoms_Å": "Ga 0.000 0.000 0.000; Cl -1.179 -1.256 -1.294; O -0.273 -0.213 1.755; H 0.264 0.357 2.308"}}, {"species": "Cl", "name": "chlorine atom", "formula": "Cl", "smiles": "[Cl]", "spin": "doublet", "⟨S²⟩_in_ωB97M-V": 0.752}], "run_times": ["search over shapes, conformers and spins, with the learned potential OrbMol-v2, 2 runs (4 to 5 atoms): 13 to 15 s each on 4 vCPUs (AMD EPYC, Intel Xeon).", "PBE0-D3(BJ) relaxations and vibrations, in the DFT code, 3 runs (1 to 5 atoms): 5 to 117 s each on 4 vCPUs (AMD EPYC, Intel Xeon).", "single points in four functionals, with PBE0's charges and bond orders, in the DFT code, 3 runs (1 to 5 atoms): 7 to 49 s each on 4 vCPUs (AMD EPYC, Intel Xeon).", "CCSD(T) in a triple-zeta basis, and MP2 in a quadruple-zeta one, in the DFT code, 2 runs (4 to 5 atoms): 17 to 18 s each on 8 vCPUs (AMD EPYC).", "CCSD(T) in a triple-zeta basis, and MP2 in a quadruple-zeta one, in the DFT code (1 atoms): 4 s on 4 vCPUs (AMD EPYC).", "PBE0-D3(BJ) single points of the two unrelaxed fragments, in the DFT code (4 atoms): 4 s on 4 vCPUs (AMD EPYC)."]}